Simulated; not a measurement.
{"formula": "Mg14NiSn", "space_group": "Amm2", "property": "relaxed structure and formation energy", "method": {"name": "r²SCAN", "program": "dft", "known_error": "On alloys and other crystals with few anions or none in our tests, it missed measured formation enthalpies by 0.05 eV per atom and volumes by 1.5% on average. Its competing phases and elements may have used any of our builds. Put on one zero, their energies agreed within 0.13 meV per atom in nine of ten, but about one magnetic run in fifty ended in another state."}, "notes": ["A learned potential took the relaxation's first steps, and DFT finished it. No distortion of lower symmetry was looked for, except any that an order of spins or orbitals brings, so the crystal may be unstable against one.", "The values with spin–orbit coupling rest on a further run, with no atom moved. All the others leave it out.", "The hull is built from a list of measured and predicted phases of these elements, in the same method. Most of those were relaxed by a learned potential and then loosely by DFT, which in a few left the potential's cell as it was.", "In our tests the cohesive energies of 22 transition metals missed by 0.4 eV per atom on average, and a compound carries its elements' errors in proportion.", "The states at the Fermi level are averaged over about 0.1 eV.", "A label such as Mg1 counts that element's sites, in the structure's order.", "The formation energy is relative to hcp Mg, ferromagnetic fcc Ni and grey Sn.", "The relaxed crystal is itself among the listed phases, one from the Materials Project.", "r²SCAN puts grey tin, the reference for Sn, about 0.1 eV per atom too far below white tin, the metal (against the real difference in Mehl et al., arXiv:2010.07168). So a metal's formation energy can be about 0.1 eV too high for each Sn atom, as our fit to measured intermetallics also finds, with a wide scatter. That changes its energy above the hull only where elemental Sn is a competing phase."], "values": {"formation_energy_eV_per_atom": 0.011, "energy_above_hull_meV_per_atom": 83, "cohesive_energy_eV_per_atom": 1.98, "band_gap_eV": 0.0, "states_at_fermi_level_per_eV_per_atom": 0.35, "unenhanced_sommerfeld_coefficient_mJ_per_K2_per_mol_of_atoms": 0.84, "density_g_per_cm3": 2.53, "volume_Å3_per_atom": 21.27, "magnetic_order": "none", "formation_energy_with_spin_orbit_eV_per_atom": 0.011, "band_gap_with_spin_orbit_eV": 0.0, "states_at_fermi_level_with_spin_orbit_per_eV_per_atom": 0.35, "dimensions_of_bonding": 3, "is_polar": true, "nearest_neighbours_Å": {"Mg–Ni": 2.91, "Mg–Sn": 2.98, "Mg–Mg": 3.0}, "neighbours": {"Mg1, Mg2 and Mg5": "12 Mg at 3.07 to 3.24 Å [anticuboctahedron]", "Mg3": "11 Mg at 3.07 to 3.16 Å and 1 Sn at 3.12 Å [anticuboctahedron]", "Mg4": "1 Ni at 2.92 Å and 11 Mg at 3.00 to 3.22 Å [anticuboctahedron]", "Mg6": "2 Ni at 2.91 and 3.34 Å, 8 Mg at 3.00 to 3.18 Å and 2 Sn at 3.03 and 3.22 Å [anticuboctahedron]", "Mg7": "1 Ni at 2.95 Å, 1 Sn at 2.98 Å and 10 Mg at 3.02 to 3.30 Å [anticuboctahedron]", "Ni": "10 Mg (8 at 2.91 to 2.95 and 2 at 3.34 Å) and 2 Sn at 3.16 Å [anticuboctahedron]", "Sn": "10 Mg at 2.98 to 3.22 Å and 2 Ni at 3.16 Å [anticuboctahedron]"}, "lowest_mixture_of_other_formulas": [{"formula": "Mg", "share_of_atoms": 0.625}, {"formula": "Mg2Ni", "space_group": "P6_222", "share_of_atoms": 0.188, "formation_energy_eV_per_atom": -0.123, "structure_is_from": "the Materials Project"}, {"formula": "Mg2Sn", "space_group": "Fm-3m", "share_of_atoms": 0.188, "formation_energy_eV_per_atom": -0.26, "structure_is_from": "the Materials Project"}], "energy_above_that_mixture_meV_per_atom": 83}, "structure": {"cell": {"a": 10, "b": 6.315, "c": 10.775}, "sites": [["Mg", "2a", 0, 0, 0], ["Mg", "2a", 0, 0, 0.4986], ["Mg", "4c", 0.2463, 0, 0.6696], ["Mg", "4c", 0.2582, 0, 0.1653], ["Mg", "4d", 0, 0.2476, 0.2525], ["Mg", "4e", 0.5, 0.2516, 0.7408], ["Mg", "8f", 0.2668, 0.2389, 0.9215], ["Ni", "2b", 0.5, 0, 0.013], ["Sn", "2b", 0.5, 0, 0.5014]], "relaxed_in": "r²SCAN", "before_relaxation": {"source": "a calculated one from the Alexandria database", "space_group": "Amm2", "cell": {"a": 10.148, "b": 6.263, "c": 10.879}, "sites": [["Mg", "2a", 0, 0, 0], ["Mg", "2a", 0, 0, 0.4986], ["Mg", "4c", 0.2453, 0, 0.6678], ["Mg", "4c", 0.2605, 0, 0.1618], ["Mg", "4d", 0, 0.247, 0.2518], ["Mg", "4e", 0.5, 0.2495, 0.7445], ["Mg", "8f", 0.2651, 0.2409, 0.9186], ["Ni", "2b", 0.5, 0, 0.0069], ["Sn", "2b", 0.5, 0, 0.5037]]}}, "notes_on_the_results": {"notes": ["Another structure of this formula, one from the Materials Project in space group P-6m2, lies 6 meV per atom below the crystal. That structure has a formation energy of 0.004 eV per atom and 21.1 Å³ per atom, and is listed with 16 atoms in its primitive cell. On its own mesh of k-points, that structure's gap is zero in r²SCAN.", "No lower state came from starting with parallel or opposed spins."]}, "run_times": {"relaxation_and_ground_state": ["The learned potential PET-OMat, first guess at the structure, which DFT may not use (16 atoms): 12 s on 4 vCPUs (AMD EPYC).", "r²SCAN single point, 4 runs (16 atoms): from 26 s (144 k-points, light settings) to 39 s (96 k-points, light settings) on 4 vCPUs (Intel Xeon), summing to 2.2 min.", "r²SCAN single point, 8 runs: from 22 s (16 atoms, 108 k-points, spin-polarised, light settings) to 56 s (32 atoms, 72 k-points, spin-polarised, light settings) on 16 vCPUs (Intel Xeon), summing to 4.9 min.", "r²SCAN relaxation, 2 runs (16 atoms, 4 steps): 18 s (120 k-points) and 1.7 min (640 k-points) on 16 vCPUs (Intel Xeon).", "r²SCAN single point with band energies (16 atoms, 144 k-points, bands at 133 k-points): 26 s on 16 vCPUs (Intel Xeon).", "r²SCAN single point with density of states (16 atoms, 75 k-points, 600-point k-mesh for the density of states): 24 s on 16 vCPUs (Intel Xeon).", "r²SCAN+SOC single point with density of states (16 atoms, 75 k-points, 600-point k-mesh for the density of states): 94 s on 16 vCPUs (Intel Xeon).", "Together these used 2.6 vCPU-hours."]}}